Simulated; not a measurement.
{"formula": "FeSe2", "space_group": "Pnnm", "property": "relaxed structure and ground state", "method": {"name": "r²SCANh", "program": "dft", "in_general": "The crystal is relaxed with density functional theory in a plane-wave PAW code, using r²SCANh, a hybrid of r²SCAN with a tenth of exact exchange, with spin. DFT starts from a learned potential's guess (PET-MAD or PET-OMat) where that lies near the starting structure, and from the starting structure too where the guess goes far. A few collinear magnetic orders are tried wherever a moment survives, and the relaxation keeps the starting symmetry unless such an order lowers it. All this is at 0 K, for perfectly ordered crystals, without zero-point energy, spin–orbit coupling, a Hubbard U or long-range dispersion forces. Here r²SCAN relaxes each crystal first and searches its magnetic orders. r²SCANh then relaxes it again on a coarser k-mesh, and its energy is corrected to the usual mesh by the change that r²SCAN shows between the two. That leaves an error of about 2 meV per atom in an insulator, and up to 20 in a metal. Where both functionals give a crystal no moments and a gap of over 0.15 eV, and r²SCAN shows that the coarser mesh displaces its structure, that is corrected in the same way.", "caveats": ["If this gap lies between the filled and the empty d levels of Fe, a hybrid may overstate it, since in pyrite HSE06 sets such levels over 1 eV farther apart than GW does (Zhang and Jiang, 2021, Front. Chem. 9, 747972)."]}, "structure": {"cell": {"a": 4.766, "b": 5.766, "c": 3.594}, "sites": [["Fe", "2a", 0, 0, 0], ["Se", "4g", 0.2074, 0.3734, 0]], "relaxed_in": "r²SCANh", "starting_structure": "a measured one from the Crystallography Open Database", "before_relaxation": {"space_group": "Pnnm", "cell": {"a": 4.788, "b": 5.778, "c": 3.582}, "sites": [["Fe", "2a", 0, 0, 0], ["Se", "4g", 0.2148, 0.3692, 0]]}}, "values": {"volume_Å3_per_atom": 16.46, "density_g_per_cm3": 7.19, "formation_energy_eV_per_atom": -0.241, "band_gap_eV": 1.72, "least_direct_gap_eV": 2.28, "magnetic_order": "none"}, "measured": ["Measured at 198 K: a = 4.788 Å, b = 5.778 Å and c = 3.582 Å (Lavina et al., Crystals, 2018; COD 9017436). The relaxed volume is 0.3% smaller. In the measured cell, the relaxed fractional coordinates put every atom within 0.05 Å of its measured place."], "notes_on_the_results": {"notes": ["Relaxed FeSe₂: space group Pnnm, 6 atoms in the primitive cell, 16.46 Å³ per atom, 7.19 g/cm³", "Neighbours: Fe has 6 Se (2 at 2.37 and 4 at 2.39 Å) [FeSe₆ octahedron, angles 82 to 98°]. Se has 3 Fe (1 at 2.37 and 2 at 2.39 Å) and 1 Se at 2.46 Å. The shortest Fe–Fe distance is 3.59 Å.", "Formation energy: −0.241 eV per atom, from ferromagnetic bcc Fe (space group Im-3m) and trigonal Se (space group P3_121).", "Magnetism: no moments. No lower state with moments came from a search in r²SCAN, or from a start with high spins in r²SCANh.", "r²SCAN had relaxed the crystal to 16.45 Å³ per atom.", "Band gap (r²SCANh): 1.72 eV, indirect, from a point near k = (0.38, 0, 0) to a point near k = (0, 0.4, 0). The least direct gap is 2.28 eV, at a point near k = (0.33, 0.25, 0). If this gap lies between the filled and the empty d levels of Fe, a hybrid may overstate it, since in pyrite HSE06 sets such levels over 1 eV farther apart than GW does (Zhang and Jiang, 2021, Front. Chem. 9, 747972). On this structure r²SCAN's gap is 0.83 eV, from a point near k = (0.38, 0, 0) to the zone-boundary point k = (0, 0.5, 0.5), and its least direct gap is 1.37 eV. Here k is in the reciprocal axes of the conventional cell."]}, "run_times": {"this_calculation": ["r²SCAN single point, 13 runs: from 3 s (6 atoms, 120 k-points, light settings) to 18 s (12 atoms, 144 k-points, spin-polarised, light settings) on 4 vCPUs, summing to 1.8 min.", "r²SCAN single point, 3 runs (spin-polarised): from 5 s (12 atoms, 150 k-points, light settings) to 9 s (6 atoms, 756 k-points) on 16 vCPUs (AMD EPYC), summing to 21 s.", "r²SCAN relaxation (6 atoms, 200 k-points, 6 steps): 7 s on 4 vCPUs (AMD EPYC).", "r²SCAN relaxation (6 atoms, 320 k-points, spin-polarised, 7 steps): 21 s on 16 vCPUs (AMD EPYC).", "r²SCANh single point, 3 runs (6 atoms): from 6 s (72 k-points) to 17 s (192 k-points) on 16 vCPUs, summing to 36 s.", "r²SCANh single point, 2 runs (6 atoms, 72 k-points): 17 s and 2.2 min (spin-polarised) on 16 vCPUs (AMD EPYC).", "PBEsol+U single point, 6 runs (6 atoms, 36 k-points, spin-polarised): 3 to 6 s each on 4 vCPUs (AMD EPYC), summing to 26 s.", "PBEsol+U search for the lowest filling of the orbitals (6 atoms, 36 k-points, spin-polarised, light settings): 40 s on 4 vCPUs (AMD EPYC).", "r²SCANh relaxation (6 atoms, 72 k-points, 5 steps): 24 s on 16 vCPUs (Intel Xeon).", "r²SCAN single point with band energies, 3 runs (6 atoms, 240 k-points): from 8 s (bands at 15 k-points) to 17 s (bands at 221 k-points) on 4 vCPUs (AMD EPYC), summing to 35 s.", "r²SCANh single point with band energies (6 atoms, 192 k-points, bands at 8 k-points): 27 s on 16 vCPUs (Intel Xeon).", "Together these used 88 vCPU-minutes."]}}